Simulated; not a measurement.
{"material": "amorphous As₂₄S₇₆", "nominal_atomic_percent": {"As": 24.0, "S": 76.0}, "how_its_cells_were_made": "A learned potential (a NEP) cooled 6 melts of about 100 atoms (starting temperature 1200 K) at 0.7 K/ps, under 0.3 GPa, and another, PET-MAD, annealed them. VASP, in r²SCAN+rVV10 without spin, then relaxed each glass's atoms and volume at 0 K. The melts were cooled under a load, which was chosen to bring six trial glasses near their measured densities. So fast a quench leaves more disorder than a real glass has, and the composition may really crystallise or unmix.", "cell": "Number 3 of 6. One cell's values scatter about the glass's.", "atoms_in_the_cell": {"As": 24, "S": 76}, "structure": {"method": "A learned potential's quench, last relaxed in r²SCAN+rVV10 by our DFT code.", "cubic_cell_side_angstrom": 13.874, "positions_angstrom": {"As": [[13.14, 12.02, 6.34], [7.77, 5.53, 2.16], [4.99, 3.37, 0.66], [5.14, 6.68, 8.44], [6.43, 5.78, 12.7], [1.55, 11.1, 0.73], [10.41, 7.74, 9.72], [2.93, 3.34, 7.97], [11.34, 10.2, 12.25], [2.15, 0.33, 0.53], [9.63, 3.34, 7.5], [5.37, 0.15, 5.36], [4.9, 11.28, 2.89], [5.38, 9.31, 12.78], [2.5, 11.87, 5.31], [5.0, 7.75, 2.33], [10.8, 4.22, 3.27], [9.97, 12.84, 7.49], [9.23, 2.59, 11.05], [11.13, 5.68, 0.36], [2.16, 3.34, 11.53], [7.51, 5.79, 6.72], [1.67, 7.72, 2.9], [8.37, 13.8, 13.15]], "S": [[5.32, 5.19, 6.73], [5.27, 10.61, 10.88], [0.7, 5.79, 3.81], [9.96, 11.01, 6.02], [0.74, 3.1, 8.41], [5.7, 12.54, 11.39], [1.85, 8.82, 10.11], [11.31, 2.22, 4.29], [7.13, 13.42, 2.43], [9.33, 7.1, 3.22], [9.6, 8.87, 2.28], [2.62, 7.4, 11.53], [5.99, 5.97, 3.42], [9.16, 9.42, 12.19], [10.9, 4.13, 11.15], [3.52, 1.16, 8.28], [2.09, 6.91, 7.41], [13.0, 2.0, 0.28], [6.01, 7.63, 11.44], [8.85, 9.37, 10.19], [5.54, 1.28, 8.48], [6.33, 9.49, 3.05], [7.46, 7.05, 0.38], [0.5, 1.9, 3.35], [6.32, 1.77, 6.62], [11.86, 13.83, 6.83], [13.69, 11.26, 8.48], [9.66, 12.19, 0.34], [3.52, 7.72, 4.1], [5.38, 2.26, 12.53], [10.28, 7.35, 6.4], [11.63, 9.15, 1.85], [10.2, 0.89, 12.22], [13.16, 2.67, 4.95], [2.62, 12.42, 13.09], [12.03, 8.61, 13.79], [10.04, 5.64, 12.22], [11.59, 5.74, 6.09], [10.09, 1.81, 9.1], [1.39, 9.88, 5.75], [3.68, 8.13, 7.44], [7.73, 12.86, 11.15], [11.17, 12.38, 3.29], [3.55, 1.48, 12.05], [7.24, 3.58, 0.87], [10.75, 11.98, 9.54], [8.18, 4.62, 8.62], [2.33, 1.79, 4.18], [5.27, 10.79, 6.38], [11.19, 8.59, 7.74], [10.47, 3.63, 1.07], [0.41, 9.34, 4.05], [3.37, 10.11, 1.7], [5.66, 12.63, 1.2], [3.24, 3.65, 3.84], [0.0, 3.8, 0.82], [6.66, 12.32, 6.11], [0.75, 2.1, 10.21], [4.41, 5.41, 13.72], [1.05, 12.81, 2.07], [13.24, 5.24, 13.38], [1.0, 13.41, 5.99], [0.72, 7.73, 8.94], [12.69, 12.59, 9.66], [0.4, 0.88, 13.01], [7.03, 7.75, 7.73], [10.62, 13.51, 1.75], [8.65, 4.09, 3.91], [6.39, 1.1, 3.51], [2.09, 4.91, 5.0], [9.34, 12.12, 4.44], [11.58, 4.58, 7.77], [3.12, 8.63, 13.03], [12.18, 8.71, 10.78], [3.45, 4.29, 9.98], [3.64, 11.66, 7.28]]}}, "density": {"method": "The volume that VASP's r²SCAN+rVV10 gave after the learned potential's quench.", "known_error": "It was about 4% under the measured density in 32 chalcogenide glasses and films.", "g_per_cm3": 2.63}, "thermal_conductivity": {"method": "Calculated by the harmonic theory of Allen and Feldman, in r²SCAN+rVV10 without spin, by our plane-wave PAW DFT code. That relaxed the cell's atoms again at its volume, to 0.003 eV/Å, and found its force constants by perturbation theory, at 300 eV and Γ. They were interpolated to 4×4×4 wavevectors, with the long-ranged forces of the Born charges. A mode's diffusivity sums its couplings to the others by the heat flux, and we gave that sum's delta function a Gaussian's standard deviation of 0.6 meV, which is four spacings of the lower half of the modes. The modes have Bose–Einstein statistics, and the structure is frozen at every temperature. Anharmonicity, the long free paths of sound waves, any electrons' heat and a film's interfaces are left out.", "known_error": "It usually reads low, and it failed its check on changes. For about 35 chalcogenide glasses and films at room temperature, it gave a median of about 0.75 of the measured value, and 0.6 to 1.15 for eight in ten. Most bulk selenides read about 0.7, as did Ge₂Sb₂Te₅, the best-measured film, while one laboratory's films and two Te-rich glasses mostly read high. It followed the changes among bulk Ge–Ga–Se glasses, but among like tellurides it did worse than assuming none. Other temperatures are unchecked, and many such glasses soften or crystallise below 600 K.", "at_300_k_w_per_m_k": 0.165, "along_x_y_and_z_at_300_k_w_per_m_k": [0.159, 0.175, 0.162], "by_temperature_w_per_m_k": {"100 K": 0.143, "150 K": 0.155, "200 K": 0.16, "250 K": 0.163, "300 K": 0.165, "400 K": 0.167, "500 K": 0.168, "600 K": 0.168}}, "dielectric_response": {"method": "Perturbation theory in r²SCAN+rVV10 by our DFT code, on one shifted k-point, with the ions' part from the harmonic modes at Γ. One soft mode can dominate that part in a cell.", "known_error": "These weren't checked against measurements, and defect levels in a quenched cell's gap can inflate them. In 99 chalcogenide cells the electronic constant was a median 6% above that of a method in VASP, and the static one 9%.", "electronic_dielectric_constant": 5.99, "static_dielectric_constant": 7.54, "mean_born_charges_e": {"As": 1.78, "S": -0.56}}, "run_times": ["r²SCAN+rVV10 relaxation, perturbation theory with a field and Allen–Feldman sums in our DFT code (100 atoms): 586 s on 16 vCPUs (AMD EPYC)."]}